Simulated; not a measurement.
{"formula": "KAlF4", "space_group": "P4/mbm", "property": "phonon spectrum", "method": {"name": "harmonic phonons by finite displacements in r²SCAN", "program": "Our DFT code for the forces and phonopy 4.13 for the interpolation, with our own scripts for the force constants and sums", "known_error": "In our tests of r²SCAN, 11 of 136 crystals with a measured structure had an imaginary mode, and in 7 crystals whose lowest mode was at 20i to 73i cm⁻¹, VASP's lay within 9 cm⁻¹ of it."}, "notes": ["The force constants are from frozen waves at 7 distinct wavevectors, on a superlattice that is at least 14 Å across.", "The LO–TO splitting is from Born charges and ε∞ found by perturbation theory in our DFT code with r²SCAN.", "The optical frequencies at Γ are without the shift of the longitudinal modes.", "The zone's boundary is listed only where a wave doubles the cell.", "The dispersion's lines are in the reciprocal axes of the conventional cell, and run from Γ up to the wave that doubles the primitive cell. A point with * is interpolated, which is least sure for the lowest branches, and can make a real mode imaginary. At ζ = 0 the longitudinal modes have their shift for that direction.", "A negative frequency is an imaginary one.", "The remaining notes are on the crystal's structure and ground state.", "The gap of a halide in r²SCAN is typically 25 to 35% too narrow, by our tests."], "caution": "Some of these results are doubtful; see the notes after them.", "structure": {"cell": {"a": 5.023, "c": 6.17}, "sites": [["K", "2c", 0, 0.5, 0.5], ["Al", "2a", 0, 0, 0], ["F", "4e", 0, 0, 0.2866], ["F", "4g", 0.1942, 0.6942, 0]], "relaxed_in": "r²SCAN", "starting_structure": "a measured one from the Crystallography Open Database"}, "values": {"has_imaginary_modes": true, "most_imaginary_frequency_cm-1": -46, "most_imaginary_at": "M", "highest_frequency_cm-1": 776, "optical_frequencies_at_gamma_cm-1": [-39, -39, 55, 93, 93, 97, 134, 134, 190, 198, 198, 224, 224, 245, 249, 249, 273, 345, 345, 346, 346, 383, 407, 472, 472, 543, 547, 547, 617, 617, 648, 657, 665], "highest_longitudinal_frequency_at_gamma_cm-1": 769, "frequencies_at_zone_boundary_cm-1": {"M": [-46, -46, 74, 74, 80, 80, 119, 119, 136, 136, 164, 164, 220, 220, 225, 225, 260, 260, 300, 300, 307, 307, 350, 350, 356, 356, 477, 477, 605, 605, 611, 611, 618, 618, 655, 655], "Z": [-6, -6, 37, 37, 55, 79, 79, 129, 135, 135, 138, 191, 192, 192, 230, 230, 244, 244, 245, 300, 344, 344, 348, 348, 383, 420, 423, 472, 518, 547, 547, 617, 617, 654, 678, 776], "X": [10, 10, 67, 67, 108, 108, 118, 118, 124, 124, 153, 153, 189, 189, 245, 245, 246, 246, 300, 300, 317, 317, 379, 379, 425, 425, 464, 464, 510, 510, 568, 568, 656, 656, 702, 702], "A": [69, 69, 74, 74, 75, 75, 108, 108, 150, 150, 168, 168, 204, 204, 229, 229, 260, 260, 295, 295, 305, 305, 360, 360, 370, 370, 429, 429, 600, 600, 611, 611, 614, 614, 689, 689], "R": [77, 77, 78, 78, 102, 102, 125, 125, 133, 133, 141, 141, 175, 175, 231, 231, 267, 267, 298, 298, 319, 319, 392, 392, 424, 424, 447, 447, 467, 467, 568, 568, 693, 693, 700, 700]}, "dispersion_cm-1": {"(ζ, 0, 0)": {"ζ = 0": [-39, -39, 0, 0, 0, 55, 93, 97, 122, 134, 134, 190, 198, 200, 224, 224, 245, 249, 255, 273, 345, 346, 346, 383, 407, 429, 472, 472, 543, 547, 549, 617, 648, 657, 665, 706], "ζ = 1/8*": [-40, -26, 19, 41, 48, 57, 94, 99, 127, 133, 135, 187, 197, 206, 208, 225, 249, 255, 261, 270, 344, 349, 349, 379, 405, 432, 471, 474, 538, 540, 547, 614, 649, 663, 664, 707], "ζ = 1/4*": [-38, 23, 50, 61, 73, 85, 85, 116, 127, 135, 141, 178, 193, 194, 217, 229, 250, 259, 263, 282, 339, 352, 357, 376, 399, 437, 471, 475, 526, 528, 543, 603, 650, 663, 677, 708], "ζ = 1/2": [10, 10, 67, 67, 108, 108, 118, 118, 124, 124, 153, 153, 189, 189, 245, 245, 246, 246, 300, 300, 317, 317, 379, 379, 425, 425, 464, 464, 510, 510, 568, 568, 656, 656, 702, 702]}, "(ζ, ζ, 0)": {"ζ = 0": [-39, -39, 0, 0, 0, 55, 93, 97, 122, 134, 134, 190, 198, 200, 224, 224, 245, 249, 255, 273, 345, 346, 346, 383, 407, 429, 472, 472, 543, 547, 549, 617, 648, 657, 665, 706], "ζ = 1/4*": [-45, 31, 63, 67, 76, 78, 103, 110, 124, 148, 167, 175, 180, 205, 222, 239, 242, 252, 272, 302, 330, 347, 348, 352, 391, 416, 475, 475, 523, 535, 577, 614, 651, 661, 668, 692], "ζ = 1/2": [-46, -46, 74, 74, 80, 80, 119, 119, 136, 136, 164, 164, 220, 220, 225, 225, 260, 260, 300, 300, 307, 307, 350, 350, 356, 356, 477, 477, 605, 605, 611, 611, 618, 618, 655, 655]}, "(0, 0, ζ)": {"ζ = 0": [-39, -39, 0, 0, 0, 55, 93, 93, 134, 134, 169, 190, 198, 198, 224, 224, 245, 249, 249, 273, 345, 345, 346, 346, 383, 412, 472, 472, 543, 547, 547, 617, 617, 648, 657, 769], "ζ = 1/4*": [-29, -29, 23, 23, 55, 78, 88, 88, 135, 135, 161, 190, 195, 195, 227, 227, 245, 246, 246, 285, 344, 344, 348, 348, 383, 417, 446, 472, 531, 547, 547, 617, 617, 655, 665, 772], "ζ = 1/2": [-6, -6, 37, 37, 55, 79, 79, 129, 135, 135, 138, 191, 192, 192, 230, 230, 244, 244, 245, 300, 344, 344, 348, 348, 383, 420, 423, 472, 518, 547, 547, 617, 617, 654, 678, 776]}}, "density_of_states": {"bin_width_cm-1": 40, "percent_of_modes": [2, 9, 9, 10, 6, 6, 8, 4, 8, 6, 3, 5, 2, 3, 3, 2, 6, 4, 1, 0], "percent_imaginary": 1.4}, "mean_frequency_cm-1": null, "zero_point_energy_meV_per_atom": null, "vibrational_entropy_J_per_K_mol_atoms": null, "isochoric_heat_capacity_J_per_K_mol_atoms": null}, "ground_state": {"method": "r²SCAN", "program": "our DFT code", "energy_above_hull_meV_per_atom": 0, "magnetic_order": "none"}, "notes_on_the_results": {"notes": ["There are imaginary modes at 3 of the 7 wavevectors that were calculated. The lowest calculated mode is 46i cm⁻¹ at M. It has 84% of its kinetic energy on F and 16% on K. F moves furthest. So the crystal would distort at 0 K, unless zero-point motion prevents it. Heat can make such a structure stable, which harmonic phonons can't show.", "The sums over the modes don't count as values, since they need every mode to be real. With every imaginary mode, which is 1.4% of all, taken as a real one of the same size, the sums over the zone give a mean frequency of 310 cm⁻¹, a zero-point energy of 57.7 meV per atom, and at 298 K an entropy of 24.6 and a heat capacity of 20.0 J/(K·mol of atoms)."]}, "run_times": {"this_property": ["Our DFT code, r²SCAN single point, 9 runs (12 atoms, 128 k-points): 7 to 19 s each on 4 vCPUs, summing to 2.3 min.", "Our DFT code, r²SCAN single point, 33 runs: from 10 s (24 atoms, 64 k-points) to 28 s (48 atoms, 32 k-points) on 16 vCPUs (AMD EPYC), summing to 9.1 min.", "Our DFT code, r²SCAN DFPT permittivity and Born charges with their ground state (12 atoms, 64 k-points, further k-points of its own for the field's response): 10 s on 4 vCPUs (AMD EPYC).", "phonopy, phonon spectrum and thermal properties from given force constants (12 atoms): 3 s on 4 vCPUs (AMD EPYC).", "phonopy, phonon density of states from given force constants (12 atoms): 2 s on 4 vCPUs (AMD EPYC).", "phonopy, phonon dispersion from given force constants (12 atoms): 2 s on 4 vCPUs (AMD EPYC).", "Together these used 2.6 vCPU-hours."]}}